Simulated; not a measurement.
{"formula": "LuSF", "space_group": "R-3m", "property": "elastic stiffness", "method": {"name": "r²SCAN, from the stresses under strains of about 1% with the atoms relaxed, at 0 K", "program": "dft", "known_error": "In our tests of r²SCAN on semiconductors and insulators without moments, the bulk modulus was typically 6% from the measured one (167 crystals), and the shear modulus 4%, mostly too high (57)."}, "notes": ["The constants are the independent ones, in Voigt's notation, with x along a and y in the plane of a and b.", "The first three moduli are a polycrystal's, as Hill's means of Reuss's and Voigt's bounds, and they give the sound speeds and the Debye temperature. The hydrostatic bulk modulus is a single crystal's, in the limit of zero pressure. The minimum conductivity is Cahill's estimate of what vibrations alone would carry in the same solid fully disordered, at high temperature, and isn't the crystal's.", "An elastically stable crystal can still have unstable vibrations.", "The remaining notes are on the crystal's structure and ground state.", "A real form can lie above another if it is made at high pressure or temperature. DFT can also misrank two forms, as r²SCAN puts rutile above anatase, and hcp Co above bcc.", "The gap in r²SCAN is typically 20 to 30% too narrow, by our tests."], "caution": "The crystal's structure or ground state is in some doubt; see the notes after the results.", "values": {"bulk_modulus_GPa": 90.3, "shear_modulus_GPa": 43.6, "young_modulus_GPa": 113, "poisson_ratio": 0.29, "elastically_stable": true, "elastic_constants_GPa": {"C11": 165, "C12": 52.0, "C13": 48.9, "C33": 183, "C44": 30.4, "C14": -12.3}, "density_g_per_cm3": 6.84, "hydrostatic_bulk_modulus_GPa": 90.3, "bulk_modulus_bounds_GPa": [90.3, 90.3], "shear_modulus_bounds_GPa": [39.6, 47.7], "universal_anisotropy_index": 1.0, "bulk_over_shear_modulus": 2.07, "young_moduli_along_x_y_z_GPa": [134, 134, 161], "linear_compressibilities_along_x_y_z_per_TPa": [3.84, 3.84, 3.42], "longitudinal_sound_speed_km_per_s": 4.66, "transverse_sound_speed_km_per_s": 2.53, "mean_sound_speed_km_per_s": 2.82, "debye_temperature_K": 318, "minimum_lattice_thermal_conductivity_W_per_m_K": 0.78}, "measured": ["Measured on LuSF (hexagonal β, P63/mmc): density 6.73 g/cm³ (X-ray density)."], "structure": {"cell": {"a": 3.913, "c": 24.841}, "sites": [["Lu", "3a", 0, 0, 0], ["Lu", "3b", 0, 0, 0.5], ["S", "6c", 0, 0, 0.1088], ["F", "6c", 0, 0, 0.3189]], "relaxed_in": "r²SCAN", "starting_structure": "a measured one from the Crystallography Open Database"}, "ground_state": {"method": "r²SCAN", "program": "dft", "energy_above_hull_meV_per_atom": 22, "magnetic_order": "none"}, "notes_on_the_results": {"notes": ["The remaining notes are on the crystal's structure and ground state.", "The crystal lies 22 meV per atom above another structure of this formula, one from our own calculations in space group Pnma."]}, "run_times": {"this_property": ["r²SCAN relaxation in a fixed cell for the elastic constants, 5 runs (6 atoms, 200 k-points): from 8 s (1 step) to 36 s (4 steps) on 4 vCPUs (AMD EPYC), summing to 1.7 min."]}}